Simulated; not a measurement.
{"formula": "BiMg2ScO6", "space_group": "R3", "property": "elastic stiffness", "method": {"name": "r²SCAN, from the stresses under strains of about 1% with the atoms relaxed, at 0 K", "program": "dft", "known_error": "In our tests of r²SCAN on semiconductors and insulators without moments, the bulk modulus was typically 6% from the measured one (167 crystals), and the shear modulus 4%, mostly too high (57)."}, "notes": ["The constants are the independent ones, in Voigt's notation, with x along a and y in the plane of a and b.", "The first three moduli are a polycrystal's, as Hill's means of Reuss's and Voigt's bounds, and they give the sound speeds and the Debye temperature. The hydrostatic bulk modulus is a single crystal's, in the limit of zero pressure. The minimum conductivity is Cahill's estimate of what vibrations alone would carry in the same solid fully disordered, at high temperature, and isn't the crystal's.", "An elastically stable crystal can still have unstable vibrations.", "The values leave out spin–orbit coupling.", "The remaining notes are on the crystal's structure and ground state.", "The gap in r²SCAN is typically 20 to 30% too narrow, by our tests."], "values": {"bulk_modulus_GPa": 153, "shear_modulus_GPa": 85.6, "young_modulus_GPa": 216, "poisson_ratio": 0.26, "elastically_stable": true, "elastic_constants_GPa": {"C11": 277, "C12": 111, "C13": 90.6, "C33": 243, "C44": 89.2, "C14": 2.8, "C15": 1.6}, "density_g_per_cm3": 5.74, "hydrostatic_bulk_modulus_GPa": 152, "bulk_modulus_bounds_GPa": [152, 153], "shear_modulus_bounds_GPa": [85.5, 85.8], "universal_anisotropy_index": 0.03, "bulk_over_shear_modulus": 1.78, "young_moduli_along_x_y_z_GPa": [218, 218, 200], "linear_compressibilities_along_x_y_z_per_TPa": [1.96, 1.96, 2.66], "longitudinal_sound_speed_km_per_s": 6.82, "transverse_sound_speed_km_per_s": 3.86, "mean_sound_speed_km_per_s": 4.29, "debye_temperature_K": 566, "minimum_lattice_thermal_conductivity_W_per_m_K": 1.6}, "structure": {"cell": {"a": 5.294, "c": 14.24}, "sites": [["Bi", "3a", 0, 0, 0], ["Mg", "3a", 0, 0, 0.2075], ["Mg", "3a", 0, 0, 0.7069], ["Sc", "3a", 0, 0, 0.4955], ["O", "9b", 0.034, 0.6692, 0.7683], ["O", "9b", 0.0336, 0.3659, 0.2687]], "relaxed_in": "r²SCAN", "starting_structure": "a calculated one from the Alexandria database"}, "ground_state": {"method": "r²SCAN", "program": "dft", "energy_above_hull_meV_per_atom": 5, "magnetic_order": "none"}, "run_times": {"this_property": ["r²SCAN relaxation in a fixed cell for the elastic constants, 4 runs (10 atoms, 196 k-points, 4 steps): 19 to 23 s each on 16 vCPUs (AMD EPYC), summing to 82 s."]}}